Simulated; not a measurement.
{"formula": "CsCaF3", "space_group": "Pm-3m", "property": "Bader charges", "method": {"name": "r²SCAN, with Bader's analysis of the density", "program": "our DFT code", "known_error": "In our tests on over 100 crystals, our DFT code's and VASP's mean charges of an element differed by 0.01 e in the median, and by about 0.3 e at most, in perchlorates, where our DFT code's match a calculation with all the electrons."}, "notes": ["A Bader charge is not an oxidation state: in a salt it's usually smaller, and in an alloy it also counts how the atoms share the space.", "Our own script averages the atoms' charges, and gives any maximum of the density on a bond between two like atoms of a non-metal or metalloid to those atoms.", "The remaining notes are on the crystal's structure and ground state.", "The gap of a halide in r²SCAN is typically 25 to 35% too narrow, by our tests."], "structure": {"cell": {"a": 4.517}, "sites": [["Cs", "1a", 0, 0, 0], ["Ca", "1b", 0.5, 0.5, 0.5], ["F", "3c", 0, 0.5, 0.5]], "relaxed_in": "r²SCAN", "starting_structure": "a calculated one from the Materials Project"}, "values": {"mean_charges_e": {"Cs": 0.9, "Ca": 1.67, "F": -0.86}, "mean_basin_volumes_Å3": {"Cs": 32.6, "Ca": 11.5, "F": 16.0}}, "ground_state": {"method": "r²SCAN", "program": "our DFT code", "energy_above_hull_meV_per_atom": 0, "magnetic_order": "none"}, "run_times": {"this_property": ["Our DFT code, r²SCAN single point with Bader charges (5 atoms, 500 k-points): 3 s on 4 vCPUs (AMD EPYC)."]}}